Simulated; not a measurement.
{"formula": "Cr3Ir", "space_group": "Pm-3n", "property": "the elastic constants, and the bulk, shear and Young's moduli, in a hybrid", "method": {"name": "small strains in a hybrid, starting from the crystal as relaxed in r²SCANh", "program": "dft", "run_in": "r²SCANh", "in_general": "The crystal is strained slightly along each independent direction, in the hybrid that relaxed it and its own magnetic order. Each cell's atoms are relaxed on a coarse k-mesh, and r²SCAN's change of stress on a fine one corrects for that, except in a magnetic or correlated insulator, or where a strain nearly closes r²SCAN's gap. The moduli are Hill's means at 0 K. The DFT code relaxes the crystal and each strained cell's atoms, and gives the stresses. Our own scripts combine them and fit the constants.", "caveats": ["Those differ slightly, which adds to the error of any difference between the runs, and can by itself fail a check."]}, "caution": "Some of these results are doubtful; see the notes after them.", "values": {"bulk_modulus_in_GPa": null, "shear_modulus_in_GPa": null, "Young's_modulus_in_GPa": null}, "structure": {"cell": {"a": 4.81}, "sites": [["Cr", "6c", 0.25, 0, 0.5], ["Ir", "2a", 0, 0, 0]], "relaxed_in": "r²SCANh", "starting_structure": "a measured one from the Crystallography Open Database"}, "notes_on_the_results": {"notes": ["There are no reliable elastic constants in r²SCANh. A strained cell lies 1.2 meV per atom lower than it would if its stress were linear in the strain, so the stresses give no reliable elastic constants. That can happen where a strain lets an open shell's orbitals or spins settle into another state, or where the crystal is near an instability.", "A linear fit to the stresses all the same gives, in GPa, C₁₁ = 256, C₁₂ = 63.0, C₄₄ = 69.8 (atoms relaxed under strains of about 2%, averaged over magnetic domains). Hill's mean of those gives a bulk modulus of 127 GPa and a shear modulus of 79.5 GPa. These numbers may be far off, and don't count as results."], "on_the_method": {"caveats": ["Its ground state is ferrimagnetic by opposed spins, unequal in size or number, on sites that are all alike in the starting structure."]}}, "run_times": {"this_calculation": ["r²SCAN relaxation in a fixed cell for the elastic constants, 5 runs (8 atoms, 14×14×14 k-mesh, spin-polarised): from 2.3 min (3 steps) to 15 min (5 steps) on 16 vCPUs, summing to 43 min.", "r²SCANh relaxation in a fixed cell for the elastic constants, 5 runs (8 atoms, 54 k-points, spin-polarised): from 4.1 min (6 steps) to 6.9 min (7 steps) on 16 vCPUs, summing to 28 min.", "r²SCAN single point for the elastic constants, 9 runs (8 atoms, spin-polarised): from 7 s (54 k-points) to 13 s (108 k-points) on 4 vCPUs, summing to 1.7 min.", "r²SCAN single point for the elastic constants, 5 runs (8 atoms, 14×14×14 k-mesh, spin-polarised): 62 s to 2.6 min each on 16 vCPUs (AMD EPYC), summing to 11 min.", "r²SCANh single point for the elastic constants, 4 runs (8 atoms, 108 k-points, spin-polarised): 98 s to 5.1 min each on 16 vCPUs, summing to 12 min.", "Together these used 25 vCPU-hours."]}}